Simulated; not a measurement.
{"material": "amorphous SiO₂/largely crystalline HfO₂ with an oxide layer of 50% Al and 50% Ce, at 10.9×10¹⁴ cations/cm²", "family": "thinner and thicker dipole layers between amorphous silica and largely crystalline hafnia", "design": {"dopant": "Al", "codopant": "Ce", "share": 50, "cations": 12}, "added_cations_1e14_per_cm2": {"Al": 5.44, "Ce": 5.44}, "method": "Learned potentials made this structure. NEP89 quenched the two films, and PET-MAD relaxed them, and then, with every mass set to 25 u, melted the middle of the stack at 5000 K, held it at 3200 K for 4.5 ps, cooled it to 1400 K in 9 ps and then to 100 K, and relaxed it. r²SCAN at 500 eV (PAW, Γ point, dipole correction) then relaxed it for up to 12 steps, towards 0.12 eV/Å. Atoms tagged 0 stayed where the potentials put them, and those tagged 2 moved as one body. The undoped stacks' and crystalline oxides' values were calculated beforehand in the DFT code, with the same PAW files. A threshold shift is the vacuum step of a blank, which is the same stack with a layer of HfO₂, less this stack's. The blank's layer has as many cations as this one. What HSE06 adds to the blank is taken from a blank with eight. No cell was tested for whether bonds still join the silica to the hafnia.", "check_against_measurements": "At this dose the method failed its check. With La, Al and Y, mean shifts from the blank were 0.37 V off, where predicting no shift gives 0.29, though the three came out in the measured order. From the stack with no layer, which wasn't the check's zero, they were 0.20 V off. The measured values were interpolated or scaled from other doses, and the other elements and quantities are unchecked at this one. Measured with Al alone, in other stacks: +40 mV for each 10¹⁴/cm² (Suarez-Segovia et al., IEEE Electron Device Letters), and +0.12 V for 0.56 nm of its oxide (Zheng et al., IEEE Transactions on Electron Devices, 2022). No measured shift was compared for Ce.", "limits": "There is no silicon channel, gate metal or fixed charge, and the layer was put at the interface by hand. The potentials have no explicit long-range electrostatics. PET-MAD's energies favour large dipoles more than r²SCAN's do, so it probably exaggerates differences between layers. The slab's free faces can set its gap. The melt's height is fixed by an assumed volume for each oxide, which the added thickness mostly repeats.", "note": "This is one small glass. Its step scatters from glass to glass by 0.6 to 1.2 V, depending on the layer, so only the mean of many is a prediction. A state's shares are as the DFT code divides it among the atoms, and another division would give other shares.", "zero_of_the_shifts": "The blank only adds HfO₂ to HfO₂, which should shift nothing, yet its vacuum step lies 0.41 ± 0.05 V from that of the stack with no layer, for an unknown cause. So the zero of these shifts is unsure by about that much, and those from the blank were mostly more negative than the measured ones.", "threshold_shift_of_all_cells_V": {"mean": -0.475, "standard_error": 0.065, "cells": 122, "mean_from_the_stack_with_no_layer": -0.058}, "r2SCAN": {"vacuum_step_hafnia_less_silica_eV": -1.035, "slab_gap_eV": 1.5, "highest_filled_state_shares": {"Si": 0.0, "O": 0.95, "Hf": 0.05, "Al": 0.0, "Ce": 0.01}, "lowest_empty_state_shares": {"Si": 0.0, "O": 0.03, "Hf": 0.0, "Al": 0.0, "Ce": 0.97}, "threshold_shift_V": -0.589, "largest_force_left_eV_per_angstrom": 0.6, "dopants": {"Al": {"effective_coordination_number": 4.23, "oxygen_bond_angstrom": 1.797, "share_of_its_oxygens_on_Si": 0.41, "share_of_its_oxygens_on_Hf": 0.5}, "Ce": {"effective_coordination_number": 4.61, "oxygen_bond_angstrom": 2.206, "share_of_its_oxygens_on_Si": 0.4, "share_of_its_oxygens_on_Hf": 0.52}}, "Si_O_Si_bridges": 38, "oxygens_on_one_Si": 20, "O_O_bonds": 0}, "structure_from_the_learned_potentials": {"cell_angstrom": [10.5, 10.5, 30.0], "elements": "Si Si O O O O Si Si O Si Si Si O O Si O O O O O Si Si Si O Si Si O O Si Si O Si O O O O O Si Si O O O O O O O O O O O Si O Si O O O Si O O O Si O O O O O O O O Si Si O O O O O Hf Hf Hf O O O Hf O O O O O Hf O Hf O Hf O O O O Hf O O Hf O Hf Hf Hf O O Hf Hf O Hf O O O O O Hf O O O O O Hf Hf Hf O Hf O Hf O O O O O O Hf O O O O O Hf O Hf O O Al Al Ce O O O O O Al Al Ce O O O O O Ce O Ce Ce Al Al O Ce O O O O O O O", "tags": "111011101000100000101010100111110001000011100110010010100101111001100101112111111212122221212121122212221112112222121112212121122211112222221121111111111111111111111111111111111", "positions_angstrom": [[2.361, 8.264, 12.407], [8.026, 1.168, 9.117], [2.071, 5.784, 9.529], [2.651, 1.291, 7.134], [1.885, 9.404, 13.526], [7.631, 8.068, 10.104], [3.883, 5.989, 14.062], [8.625, 1.405, 6.025], [8.913, 6.816, 12.11], [2.862, 2.906, 7.065], [1.826, 6.92, 8.418], [10.411, 3.842, 5.975], [3.209, 7.157, 13.17], [6.499, 3.457, 7.298], [7.624, 4.631, 7.342], [4.256, 3.054, 6.144], [7.015, 5.874, 6.519], [8.949, 10.359, 5.602], [5.013, 6.767, 14.938], [7.37, 8.236, 5.477], [4.415, 1.198, 12.418], [3.783, 0.12, 7.172], [2.457, 4.239, 9.845], [3.461, 9.398, 6.141], [8.141, 8.196, 11.682], [7.291, 8.768, 8.683], [8.755, 1.414, 7.668], [6.169, 4.53, 10.909], [9.051, 0.182, 15.346], [7.461, 3.953, 10.14], [4.515, 0.578, 10.907], [4.93, 4.089, 11.835], [2.096, 7.242, 5.272], [6.136, 8.044, 7.793], [7.091, 1.838, 5.539], [8.783, 1.518, 16.216], [9.135, 4.276, 6.888], [0.604, 6.722, 5.759], [6.324, 7.329, 6.329], [3.176, 3.6, 8.524], [1.835, 0.373, 10.233], [5.145, 0.3, 13.589], [7.148, 2.419, 9.645], [7.843, 4.937, 8.906], [9.776, 2.42, 5.393], [9.324, 9.307, 11.69], [1.285, 8.306, 9.035], [1.421, 3.504, 6.558], [3.222, 7.095, 7.595], [8.741, 3.922, 11.098], [3.409, 7.758, 6.116], [8.639, 8.682, 7.724], [5.902, 6.117, 16.12], [4.869, 7.239, 5.608], [3.174, 8.876, 11.154], [10.0, 7.893, 5.494], [8.78, 8.806, 6.075], [6.952, 8.602, 12.673], [7.026, 10.352, 8.931], [2.873, 1.352, 12.731], [10.386, 6.729, 12.819], [4.784, 5.041, 13.107], [1.152, 3.484, 10.402], [5.224, 0.85, 6.948], [3.758, 9.966, 8.633], [0.309, 5.168, 13.054], [3.571, 4.158, 11.004], [0.204, 5.249, 5.138], [0.657, 6.54, 7.376], [3.323, 10.218, 10.193], [5.748, 2.313, 6.426], [9.293, 0.99, 10.106], [7.352, 6.923, 16.454], [6.565, 2.648, 21.273], [7.873, 2.476, 24.856], [2.137, 5.367, 18.374], [5.608, 5.905, 19.235], [8.347, 4.541, 20.707], [3.268, 7.48, 20.984], [8.974, 9.852, 20.494], [0.982, 7.56, 11.85], [2.623, 5.981, 24.85], [9.85, 8.022, 20.756], [10.314, 2.479, 24.799], [7.585, 5.643, 19.001], [7.875, 5.975, 24.851], [2.616, 9.48, 24.854], [10.268, 7.732, 22.842], [9.019, 7.728, 24.429], [1.502, 6.242, 21.159], [6.432, 9.476, 23.329], [1.307, 2.24, 21.236], [9.02, 0.725, 24.431], [9.688, 4.297, 19.042], [7.546, 4.222, 23.039], [1.544, 8.645, 16.47], [6.415, 9.751, 21.112], [3.766, 0.727, 24.429], [5.019, 0.726, 22.844], [7.548, 0.724, 23.043], [5.176, 2.123, 18.097], [5.019, 7.725, 22.842], [3.767, 7.729, 24.426], [3.769, 4.228, 24.43], [0.12, 0.683, 20.499], [7.316, 1.766, 18.546], [5.102, 0.956, 19.814], [1.183, 5.981, 23.323], [7.329, 0.902, 20.432], [10.38, 0.849, 18.485], [6.433, 5.975, 23.328], [7.547, 7.727, 23.041], [5.019, 4.226, 22.846], [10.27, 0.727, 22.843], [0.888, 9.318, 21.236], [10.316, 5.98, 24.796], [1.473, 7.235, 17.871], [5.59, 1.787, 16.108], [3.74, 2.902, 21.005], [2.297, 7.731, 23.035], [2.298, 0.73, 23.037], [5.42, 3.853, 19.148], [6.432, 2.473, 23.329], [9.275, 2.47, 18.016], [1.18, 9.48, 23.324], [6.457, 5.316, 21.169], [3.337, 0.968, 21.093], [10.311, 9.48, 24.798], [1.183, 2.479, 23.326], [2.622, 2.48, 24.855], [0.684, 2.774, 16.902], [9.061, 6.214, 21.194], [6.648, 9.104, 18.28], [2.95, 0.67, 15.406], [5.058, 9.476, 24.796], [9.02, 4.224, 24.426], [5.064, 2.476, 24.803], [5.065, 5.98, 24.802], [7.868, 9.476, 24.862], [2.298, 4.229, 23.039], [9.08, 2.142, 20.432], [9.01, 5.742, 17.578], [10.269, 4.225, 22.84], [5.036, 9.419, 19.338], [2.829, 8.045, 19.108], [5.261, 2.605, 12.448], [0.796, 8.825, 14.914], [5.174, 3.927, 21.029], [2.102, 4.258, 20.021], [2.761, 5.176, 14.899], [5.995, 9.446, 15.505], [0.157, 0.026, 14.922], [3.962, 5.46, 20.585], [3.697, 9.478, 21.141], [1.824, 0.829, 14.022], [7.172, 8.745, 16.677], [10.357, 3.117, 12.034], [7.976, 0.398, 14.127], [3.202, 2.518, 18.125], [10.431, 7.511, 14.226], [2.11, 0.468, 19.606], [0.893, 2.418, 13.928], [0.82, 4.224, 15.322], [4.301, 0.025, 17.556], [0.084, 9.689, 10.053], [7.291, 2.896, 14.972], [4.7, 0.251, 15.743], [6.597, 9.811, 13.841], [0.254, 6.004, 16.61], [1.983, 0.888, 17.468], [5.17, 7.594, 20.135], [6.214, 4.58, 15.796], [10.206, 7.401, 18.844], [8.754, 3.34, 13.774], [8.728, 9.319, 16.138], [8.764, 4.057, 16.607], [5.006, 6.355, 17.435]]}, "structure_after_r2SCAN": {"cell_angstrom": [10.5, 10.5, 30.0], "elements": "Si Si O O O O Si Si O Si Si Si O O Si O O O O O Si Si Si O Si Si O O Si Si O Si O O O O O Si Si O O O O O O O O O O O Si O Si O O O Si O O O Si O O O O O O O O Si Si O O O O O Hf Hf Hf O O O Hf O O O O O Hf O Hf O Hf O O O O Hf O O Hf O Hf Hf Hf O O Hf Hf O Hf O O O O O Hf O O O O O Hf Hf Hf O Hf O Hf O O O O O O Hf O O O O O Hf O Hf O O Al Al Ce O O O O O Al Al Ce O O O O O Ce O Ce Ce Al Al O Ce O O O O O O O", "tags": "111011101000100000101010100111110001000011100110010010100101111001100101112111111212122221212121122212221112112222121112212121122211112222221121111111111111111111111111111111111", "positions_angstrom": [[2.416, 8.242, 12.283], [8.008, 1.174, 9.105], [2.039, 5.768, 9.522], [2.651, 1.291, 7.134], [1.912, 9.394, 13.371], [7.572, 8.02, 10.076], [3.847, 5.943, 13.949], [8.625, 1.405, 6.025], [9.014, 6.741, 11.929], [2.862, 2.906, 7.065], [1.826, 6.92, 8.418], [10.411, 3.842, 5.975], [3.144, 7.174, 13.191], [6.499, 3.457, 7.298], [7.624, 4.631, 7.342], [4.256, 3.054, 6.144], [7.015, 5.874, 6.519], [8.949, 10.359, 5.602], [4.977, 6.664, 14.871], [7.37, 8.236, 5.477], [4.661, 1.198, 12.328], [3.783, 0.12, 7.172], [2.353, 4.197, 9.801], [3.461, 9.398, 6.141], [8.196, 8.112, 11.598], [7.291, 8.768, 8.683], [8.755, 1.414, 7.668], [5.937, 4.556, 10.625], [9.212, -0.006, 15.34], [7.331, 3.943, 10.097], [4.661, 0.548, 10.825], [4.824, 4.093, 11.696], [2.096, 7.242, 5.272], [6.136, 8.044, 7.793], [7.091, 1.838, 5.539], [8.834, 1.281, 16.235], [9.135, 4.276, 6.888], [0.604, 6.722, 5.759], [6.324, 7.329, 6.329], [3.176, 3.6, 8.524], [1.913, 0.335, 10.327], [5.529, 0.386, 13.438], [7.08, 2.4, 9.583], [7.843, 4.937, 8.906], [9.776, 2.42, 5.393], [9.356, 9.25, 11.538], [1.307, 8.336, 8.992], [1.421, 3.504, 6.558], [3.222, 7.095, 7.595], [8.447, 3.807, 11.248], [3.409, 7.758, 6.116], [8.639, 8.682, 7.724], [6.002, 5.862, 15.805], [4.869, 7.239, 5.608], [3.331, 8.813, 11.092], [10.0, 7.893, 5.494], [8.78, 8.806, 6.075], [7.081, 8.469, 12.68], [7.026, 10.352, 8.931], [3.148, 1.261, 12.736], [10.49, 6.681, 12.63], [4.711, 5.125, 12.888], [0.971, 3.444, 10.17], [5.224, 0.85, 6.948], [3.758, 9.966, 8.633], [0.442, 5.121, 12.767], [3.363, 3.988, 11.042], [0.204, 5.249, 5.138], [0.657, 6.54, 7.376], [3.413, 10.201, 10.206], [5.748, 2.313, 6.426], [9.271, 1.039, 10.114], [7.392, 6.712, 16.231], [6.711, 2.722, 21.205], [7.972, 2.444, 24.795], [2.164, 5.218, 18.268], [5.554, 5.868, 19.05], [8.301, 4.607, 20.612], [3.018, 7.626, 20.777], [9.359, 9.512, 20.364], [1.06, 7.557, 11.671], [2.722, 5.949, 24.788], [10.305, 7.748, 20.522], [10.414, 2.447, 24.738], [7.532, 5.652, 18.942], [7.974, 5.943, 24.79], [2.716, 9.448, 24.792], [10.368, 7.7, 22.781], [9.119, 7.696, 24.367], [1.421, 6.185, 21.151], [6.532, 9.444, 23.267], [1.439, 2.141, 21.154], [9.12, 0.693, 24.37], [9.566, 4.146, 18.984], [7.645, 4.191, 22.978], [1.681, 8.266, 16.26], [6.66, 9.664, 20.948], [3.866, 0.696, 24.368], [5.118, 0.694, 22.783], [7.647, 0.692, 22.982], [5.273, 2.089, 18.09], [5.118, 7.694, 22.781], [3.866, 7.697, 24.365], [3.868, 4.196, 24.369], [0.261, 0.478, 20.383], [7.364, 1.588, 18.546], [5.215, 0.969, 19.825], [1.282, 5.949, 23.262], [7.429, 0.959, 20.471], [10.51, 0.691, 18.37], [6.532, 5.943, 23.266], [7.646, 7.696, 22.98], [5.118, 4.195, 22.784], [10.369, 0.696, 22.782], [1.269, 9.237, 21.258], [10.415, 5.948, 24.735], [1.265, 6.908, 17.613], [5.73, 1.781, 16.101], [3.816, 2.876, 20.965], [2.396, 7.7, 22.973], [2.397, 0.699, 22.976], [5.456, 3.821, 19.157], [6.531, 2.442, 23.268], [9.289, 2.288, 17.999], [1.28, 9.449, 23.262], [6.422, 5.411, 21.085], [3.428, 0.909, 21.033], [10.41, 9.449, 24.737], [1.283, 2.448, 23.264], [2.721, 2.448, 24.793], [0.69, 2.663, 16.808], [9.116, 6.206, 21.094], [6.758, 8.66, 18.177], [3.152, 0.476, 15.378], [5.157, 9.444, 24.735], [9.119, 4.193, 24.365], [5.163, 2.444, 24.741], [5.165, 5.948, 24.741], [7.967, 9.445, 24.8], [2.397, 4.198, 22.978], [9.226, 1.875, 20.316], [8.887, 5.534, 17.457], [10.369, 4.194, 22.779], [5.377, 9.405, 19.312], [1.814, 7.914, 19.239], [5.365, 2.672, 12.3], [0.928, 8.693, 14.773], [5.197, 3.979, 20.995], [2.195, 4.158, 20.009], [2.748, 5.051, 14.718], [6.139, 9.399, 15.425], [0.329, -0.113, 14.999], [3.924, 5.436, 20.532], [3.908, 9.433, 20.951], [2.066, 0.715, 13.94], [7.27, 8.527, 16.537], [10.289, 3.102, 11.921], [8.248, 0.272, 14.036], [3.29, 2.451, 18.007], [10.502, 7.448, 14.037], [2.251, 0.431, 19.492], [1.095, 2.227, 13.766], [0.835, 4.003, 15.082], [4.574, -0.031, 17.59], [0.123, 9.749, 9.977], [7.482, 2.713, 14.858], [4.899, 0.198, 15.805], [6.808, 9.756, 13.775], [0.114, 5.648, 16.373], [2.044, 0.853, 17.383], [4.557, 7.586, 19.392], [6.412, 4.5, 15.099], [9.962, 6.999, 18.536], [9.27, 3.296, 13.973], [8.838, 9.093, 16.029], [8.406, 3.746, 16.706], [5.183, 5.683, 17.162]]}, "run_times": ["melt and quench of 2 cells with the learned potential PET-MAD, 64 runs (177 atoms): 2,208 to 4,843 s each on 4 vCPUs (AMD EPYC, Intel Xeon).", "r²SCAN relaxation, 127 runs (177 atoms): 506 to 12,526 s each on 16 vCPUs (AMD EPYC, Intel Xeon).", "HSE06 single point, 4 runs (177 atoms): 598 to 713 s each on 16 vCPUs (AMD EPYC).", "r²SCAN relaxation, with no result as it passed its time limit: 21,604 s on 16 vCPUs (AMD EPYC)."]}